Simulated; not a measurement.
{"formula": "Ni2CuZn", "space_group": "P4/mmm", "property": "orbital make-up of the electronic states", "method": {"name": "r²SCAN, with Löwdin's projections of the states", "program": "our DFT code", "known_error": "In our tests on 61 crystals, our DFT code and VASP agreed within 0.05 eV on a centre and 1 point on a share nine times in ten, but another choice of orbitals often changes a share by 10 to 60% of itself, and typically moves a centre by 0.1 eV, or by 0.3 for an early metal's d and 0.7 for a metal's p."}, "notes": ["Our DFT code projects the states on free atoms' orbitals, made orthogonal by Löwdin's method, and our own script averages over energy, so counts and shares are approximate.", "A shell's centre is the mean energy of the middle 80% of its filled states, over all its element's atoms, and its marks are the means around their 10% and 90% points. Its count includes its share of the bonds, so a formally empty shell has one too.", "In our tests against measurement (in arXiv:1505.05245 and arXiv:2007.11150), r²SCAN put the d states of Zn and Cd 1.6 to 3.2 eV too high.", "Energies are from the Fermi level, and states are counted down to −12 eV, or −17 for Zn 3d. A shell may have gaps between its marks, so its centre is a mean and needn't be a level. Weight in a distant band can pull a mark far out, and the centre too.", "Densities of states are of both spins, and are converged to about 5%, except beside narrow peaks and in dips. Those at the Fermi level are averaged over about 0.1 eV, so beside a steep edge they take in its tail.", "The rest of the states lies in shells that aren't named, such as most elements' outer s, or in no orbital, as between the atoms. Most metals' empty p shells aren't projected on, so their neighbours' counts and shares take in part of that weight."], "caution": "The crystal's structure or ground state is in some doubt; see the notes after the results.", "values": {"filled_shells": {"Ni 3d": {"electrons_per_atom": 9.0, "centre_eV": -1.45, "lower_mark_eV": -3.4, "upper_mark_eV": -0.4}, "Cu 3d": {"electrons_per_atom": 9.8, "centre_eV": -2.91, "lower_mark_eV": -4.1, "upper_mark_eV": -1.2}, "Zn 3d": {"electrons_per_atom": 10.0, "centre_eV": -7.24, "lower_mark_eV": -7.5, "upper_mark_eV": -6.5}}, "states_at_the_fermi_level_per_eV_per_atom": 0.59, "mean_states_per_eV_per_atom_in_ranges_from_the_fermi_level": {"−1.5 to 0 eV": 2.04, "−0.3 to 0 eV": 1.21, "0 to 0.3 eV": 0.5, "0 to 1.5 eV": 0.32}, "shares_at_the_fermi_level_percent": {"Ni 3d": 71, "Cu 3d": 7, "Zn 3d": 1, "the rest": 21}, "states_at_the_fermi_level_per_eV_per_atom_of_its_element": {"Ni 3d": 0.85, "Cu 3d": 0.15, "Zn 3d": 0.019}}, "structure": {"cell": {"a": 3.622, "c": 3.418}, "sites": [["Ni", "2e", 0, 0.5, 0.5], ["Cu", "1a", 0, 0, 0], ["Zn", "1c", 0.5, 0.5, 0]], "relaxed_in": "r²SCAN", "starting_structure": "a calculated one from the Alexandria database"}, "ground_state": {"method": "r²SCAN", "program": "our DFT code", "energy_above_hull_meV_per_atom": 30, "magnetic_order": "none"}, "notes_on_the_results": {"notes": ["Within 1.5 eV of the Fermi level the density of states, per eV and atom and averaged over about 0.1 eV, is highest (3.11) at −0.75 eV. It stays above half of that from −2.23 to −0.23 eV, which reaches beyond those 1.5 eV. Within 1.5 eV of the Fermi level it is lowest (0.21) at +0.65 eV.", "The remaining notes are on the crystal's structure and ground state.", "Another structure of this formula, one from the Materials Project in space group Fm-3m, lies 8 meV per atom below the crystal."]}, "run_times": {"this_property": ["Our DFT code, r²SCAN single point with density of states (4 atoms, 10×10×10 k-mesh, 6,156-point k-mesh for the density of states): 39 s on 4 vCPUs (Intel Xeon)."]}}